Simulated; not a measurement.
{"material": "amorphous Si₃N₄", "defect": "Cl in place of N", "method": "These results are calculated by density functional theory, in the hybrid HSE06 unless a key names another functional. The film is modelled by 6 periodic cells, with no surface, which were chosen from 32 for a low energy, a wide gap and few dangling bonds. First learned NEP potentials quenched them from the melt at about 20 K/ps and a chosen density, with springs against gas molecules, and the learned PET-MAD-S 1.6 annealed those. r²SCAN then aged each by keeping whichever of over 100 local disturbances lowered it, and r²SCAN+rVV10 relaxed it to zero stress. Plain r²SCAN then relaxed its atoms once more. Each site is a random N atom of a cell. The film only relaxes about the defect, and isn't melted or annealed with it, so an impurity that was there during growth may be bonded otherwise. Our plane-wave PAW DFT code relaxed each charge at fixed volume and spin, first in r²SCAN (500 eV) from distorted starts and from the neighbouring charges' structures, and then in HSE06 (450 eV) from the best of those, at Γ. Spin–orbit coupling and zero-point motion are left out. Charged cells have Kumagai and Oba's correction, and vertical levels that of Gake et al., both in our own code, with the film's dielectric constants from perturbation theory in r²SCAN, at Γ in one to three of its cells.", "known_error": "In our tests, mostly on vacancies, H and main-group guests in oxides and nitrides, a site's thermodynamic level in HSE06 moved by 0.05 eV in VASP at the same structures (root mean square), by 0.2 in a cell four times as large, and by 0.2 with 60% more starts, which moved a mean of six sites by 0.1. Most hardly moved, and a few by 1 eV or more. Those starts moved HSE06's vertical levels by 0.4 eV, and formation energies in both HSE06 and r²SCAN by 0.2, apart from two sites in Si₃N₄. Where we compared them, HSE06's gaps of such cells lay from about 1.5 eV under measured ones (SiO₂ and AlN) to about 1 over (Nb₂O₅), so whether a level near an edge is in a real film's gap isn't settled.", "check_against_measurements": "We found no measured level of an identified defect in an amorphous nitride. In HSE06, eleven vertical levels in amorphous oxides were 0.9 eV from measured absorption, photoemission and detrapping energies (root mean square), which misses our bar of 0.6, though an absorption also has the attraction that these leave out. The error in a change was 1.2 eV, against 2.1 for predicting none. HSE06's thermodynamic levels in two silicate glasses failed against redox potentials in melts: under 80% of pairs were in order, and changes were worse than predicting none. A melt compensates each charge and these cells don't, and the errors follow the defect's charge, by about 1 eV for each unit.", "warnings": ["Some of these results are doubtful; see the notes after them."], "definitions": "A level is the Fermi level at which two relaxed charges are equal in energy, whatever barrier lies between them. A vertical level keeps the atoms of its first charge, and has no attraction between electron and hole. Each method's edges are its own highest filled and lowest empty levels of the same cell with nothing added. They can be tail states, and they and the film's own traps can lie on the miscoordinated atoms that a fast quench leaves. U is the level at which a charge gains an electron less that at which it loses one. It is given only at sites where every carrier is on or beside the defect, so its mean needn't be the difference of the mean levels. A carrier counts as spread if under about half of it lies in a sphere of 15 atoms' volume. So small a cell can't hold a shallow, hydrogen-like state. A state with no unpaired electron is spin-restricted. Each method has its own state of each charge, which is the lowest that it found, except that one with a spread carrier has to be 0.7 eV lower to count, and one with a carrier trapped elsewhere 0.5 eV. Charges that weren't tried can be lower, as the film itself can trap further carriers. A bond is any contact within 0.45 Å of the covalent radii's sum that no third atom bridges at over 80°. Formation energies have the Fermi level at the method's own valence edge, and exchange atoms with Cl₂ molecules and N₂ molecules. They leave out what the glass itself gained, where undoing the defect shows a gain. An atom's spin or share is that in its Voronoi cell.", "charges_tried": ["+2", "+1", "0", "−1"], "site": "3 of 6", "place_angstrom": [3.6, 1.41, 2.37], "bonds_of_the_N_that_was_there_in_r2scan": "Si at 1.71, Si at 1.74, Si at 1.75 Å", "the_host_cells_atoms_by_number_of_bonds_in_r2scan": {"N": {"2": 2, "3": 58, "4": 4}, "Si": {"4": 46, "5": 2}}, "structure_before_relaxing_made_from_the_r2scan_host": {"lattice_angstrom": [[10.363, -0.041, -0.136], [-0.044, 10.863, -0.003], [-0.137, -0.004, 10.615]], "positions_angstrom": {"N1": [3.04, 2.51, 8.43], "N2": [-0.09, 9.05, 1.24], "N3": [1.96, 9.87, 6.26], "N4": [-0.07, 11.38, 4.75], "N5": [0.28, 3.41, 8.57], "N6": [6.81, 1.57, 6.49], "N7": [0.49, 6.35, 8.91], "N8": [5.92, 7.85, 3.99], "N9": [4.31, 0.57, 6.84], "N10": [3.05, 3.86, 4.14], "N11": [4.93, 1.54, 4.39], "N12": [10.06, 4.34, 0.41], "N13": [9.51, 6.53, 1.94], "N14": [2.11, 1.58, 4.83], "N15": [7.26, 5.48, 0.38], "N16": [8.99, 7.84, 4.51], "N17": [4.69, 0.67, 9.92], "N18": [4.78, 9.0, 10.05], "N19": [0.64, 0.8, 7.42], "N20": [9.69, 5.72, 6.24], "N21": [2.15, 7.24, 5.91], "N22": [6.83, 2.34, 9.8], "N23": [4.6, 6.34, 0.4], "N24": [0.63, 3.12, 2.92], "N25": [9.13, 1.8, 0.97], "N26": [2.05, 4.66, 6.71], "N27": [8.69, 7.51, 9.84], "N28": [7.23, 5.23, 6.66], "N29": [8.1, 3.93, 2.38], "N30": [4.66, 8.51, 6.81], "N31": [4.69, 3.41, 6.43], "N32": [3.4, 6.92, 8.5], "N33": [0.88, 5.75, 4.14], "N34": [4.54, 5.79, 5.53], "N35": [4.69, 3.61, 0.44], "N36": [1.81, 2.39, 0.62], "N37": [10.05, 8.76, 7.19], "N38": [7.55, 8.2, 1.79], "N39": [2.55, 10.18, 0.77], "N40": [6.65, 3.65, 4.76], "N41": [8.69, -0.62, 2.88], "N42": [6.31, 1.79, 1.8], "N43": [8.1, 1.71, 3.92], "N44": [7.56, 7.81, 6.54], "N45": [8.73, 0.95, 8.56], "N46": [0.87, 8.62, 3.64], "N47": [9.04, 2.95, 6.47], "N48": [3.75, 7.38, 2.89], "N49": [0.96, 0.48, 2.42], "N50": [7.62, 5.99, 4.08], "N51": [3.59, 9.48, 4.52], "N52": [2.67, 10.45, 8.66], "N53": [5.63, 10.14, 2.57], "N54": [8.56, 5.0, 8.76], "N55": [6.17, 7.05, 8.76], "N56": [2.23, 7.42, 0.35], "N57": [7.39, 10.55, 0.2], "N58": [5.56, 5.2, 2.7], "N59": [2.22, 4.71, 9.71], "N60": [8.18, 10.38, 5.86], "N61": [0.71, 9.08, 9.41], "N62": [2.53, 4.99, 1.76], "N63": [6.62, 9.94, 8.14], "Si64": [9.86, 1.98, 7.73], "Si65": [3.51, 10.14, 10.1], "Si66": [7.54, 6.21, 9.46], "Si67": [3.42, 2.16, 3.93], "Si68": [7.61, 0.29, 7.33], "Si69": [-0.07, 7.1, 3.56], "Si70": [3.61, 1.02, 8.36], "Si71": [1.25, 0.56, 5.87], "Si72": [4.93, 6.43, 3.76], "Si73": [6.28, 8.32, 7.52], "Si74": [5.98, 10.22, 9.72], "Si75": [1.0, 5.84, 5.91], "Si76": [5.22, 0.94, 2.8], "Si77": [3.81, 9.92, 6.21], "Si78": [7.52, 7.58, 3.44], "Si79": [2.05, 8.69, 4.9], "Si80": [8.7, 0.21, 4.36], "Si81": [7.75, 2.52, 5.39], "Si82": [1.98, 3.71, 8.28], "Si83": [2.07, 6.41, 9.5], "Si84": [8.74, 4.54, 7.14], "Si85": [10.15, 4.77, 9.37], "Si86": [2.92, 3.82, 0.46], "Si87": [9.01, 7.86, 0.9], "Si88": [2.27, 0.89, 1.43], "Si89": [0.0, 9.91, 2.71], "Si90": [6.99, 4.6, 3.44], "Si91": [5.61, 5.08, 0.93], "Si92": [0.8, 1.6, 3.7], "Si93": [5.21, 1.77, 6.05], "Si94": [1.71, 4.5, 3.22], "Si95": [7.26, 9.9, 1.81], "Si96": [1.07, 9.98, 7.97], "Si97": [3.63, 7.11, 6.8], "Si98": [0.2, 2.86, 1.2], "Si99": [5.88, 4.57, 6.0], "Si100": [3.42, 4.32, 5.73], "Si101": [7.94, 2.22, 2.23], "Si102": [5.66, 2.2, 0.15], "Si103": [3.22, 6.58, 1.46], "Si104": [8.75, 5.05, 1.27], "Si105": [8.83, 8.81, 6.04], "Si106": [4.71, 7.31, 9.63], "Si107": [1.38, 8.93, 0.37], "Si108": [10.0, 7.84, 8.69], "Si109": [8.15, 6.4, 5.68], "Si110": [8.03, 1.26, 10.16], "Si111": [4.7, 8.87, 3.36], "Cl112": [3.6, 1.41, 2.37]}}, "gap_in_hse06_ev": 4.19, "gap_in_r2scan_ev": 3.3, "levels": [{"charges": "+2/+1", "above_valence_edge_in_hse06_ev": 2.12, "below_conduction_edge_in_hse06_ev": 2.07, "above_valence_edge_in_r2scan_ev": 1.42, "notes_on_hse06": ["Here a carrier lies mainly on the film's atoms beyond the defect's first neighbours at charge +1, in a trap that the film has anyway or that the defect made."]}, {"charges": "+1/0", "above_valence_edge_in_hse06_ev": 1.24, "below_conduction_edge_in_hse06_ev": 2.95, "above_valence_edge_in_r2scan_ev": 0.75, "notes_on_hse06": ["Here a carrier lies mainly on the film's atoms beyond the defect's first neighbours at charge +1, in a trap that the film has anyway or that the defect made."]}, {"charges": "0/−1", "above_valence_edge_in_hse06_ev": 2.6, "below_conduction_edge_in_hse06_ev": 1.58, "above_valence_edge_in_r2scan_ev": 1.87, "notes_on_hse06": ["Here the spin changes on the atoms beside the Cl, and hardly on the Cl itself."]}, {"charges": "+2/0", "above_valence_edge_in_hse06_ev": 1.68, "below_conduction_edge_in_hse06_ev": 2.51, "above_valence_edge_in_r2scan_ev": 1.08}], "vertical_levels": [{"from_charge": "−1", "to_charge": "0", "above_valence_edge_in_hse06_ev": 0.56, "below_conduction_edge_in_hse06_ev": 3.63}], "states_in_hse06": [{"charge": "+2", "unpaired_electrons": 0, "lowest_of_the_charges_tried_at_fermi_levels": "below 1.68 eV", "formation_energy_in_hse06_ev": 1.3, "formation_energy_in_r2scan_ev": 2.6, "correction_included_in_hse06_ev": 1.04, "bonds_of_the_added_Cl": "Si at 2.11, Si at 2.14 Å", "unpaired_electrons_tried_in_either_method": [0], "starts": {"HSE06": 1, "r²SCAN": 7}, "largest_force_ev_per_angstrom": 0.039, "relaxed_positions_of_atoms_that_moved_over_0.15_angstrom": {"N4": [-0.16, 11.64, 4.76], "N43": [7.73, 1.53, 3.88], "N53": [5.86, 10.22, 2.81], "Si67": [3.46, 2.25, 4.13], "Si76": [6.03, 1.02, 3.27], "Si88": [1.94, 0.83, 1.15], "Cl112": [3.69, 1.38, 2.19]}}, {"charge": "+1", "unpaired_electrons": 1, "carriers": "some trapped elsewhere in the film", "formation_energy_in_hse06_ev": 3.42, "formation_energy_in_r2scan_ev": 4.01, "correction_included_in_hse06_ev": 0.33, "bonds_of_the_added_Cl": "Si at 2.05 Å", "atoms_with_most_spin": [{"atom": "Si88", "spin": 0.6, "from_the_added_atom_angstrom": 2.7, "bonds": "N at 1.73, N at 1.77, N at 1.79 Å"}], "other_minima": [{"uncorrected_energy_over_this_in_hse06_ev": 0.61, "unpaired_electrons": 1}], "unpaired_electrons_tried_in_either_method": [1], "starts": {"HSE06": 3, "r²SCAN": 14}, "largest_force_ev_per_angstrom": 0.027, "relaxed_positions_of_atoms_that_moved_over_0.15_angstrom": {"N4": [-0.14, 11.6, 4.72], "N43": [7.72, 1.53, 3.87], "N53": [5.84, 10.21, 2.78], "Si76": [5.95, 1.03, 3.23], "Si88": [1.5, 0.71, 0.74], "Cl112": [3.62, 1.4, 2.18]}}, {"charge": "0", "unpaired_electrons": 0, "carriers": "on or beside the defect", "lowest_of_the_charges_tried_at_fermi_levels": "above 1.68 eV and below 2.60 eV", "formation_energy_in_hse06_ev": 4.65, "formation_energy_in_r2scan_ev": 4.76, "bonds_of_the_added_Cl": "Si at 2.04, Si at 2.46, Si at 2.56 Å", "shortest_new_or_shortened_unbridged_contacts_between_the_films_cations": ["Si67–Si92 at 2.25 Å"], "unpaired_electrons_tried_in_either_method": [0, 2], "starts": {"HSE06": 1, "r²SCAN": 22}, "largest_force_ev_per_angstrom": 0.012, "relaxed_positions_of_atoms_that_moved_over_0.15_angstrom": {"N4": [0.11, 11.76, 4.72], "N9": [4.42, 0.51, 6.94], "N10": [2.95, 3.82, 4.25], "N14": [2.46, 1.95, 5.77], "N19": [0.52, 0.76, 7.49], "N26": [1.93, 4.62, 6.83], "N34": [4.65, 5.95, 5.5], "N39": [2.47, 10.12, 0.6], "N41": [8.85, -0.57, 2.9], "N43": [7.81, 1.58, 3.9], "N49": [0.92, 0.45, 2.27], "N53": [5.91, 10.24, 2.83], "N60": [8.35, 10.44, 5.84], "Si67": [3.14, 2.06, 4.14], "Si71": [1.3, 0.78, 6.02], "Si76": [6.0, 1.05, 3.3], "Si80": [8.9, 0.28, 4.37], "Si82": [1.89, 3.68, 8.4], "Si88": [2.03, 0.82, 1.09], "Si92": [1.03, 1.67, 3.46], "Si99": [5.71, 4.62, 5.95], "Si100": [2.99, 3.59, 5.98], "Si111": [4.8, 8.96, 3.44], "Cl112": [3.84, 1.24, 1.93]}}, {"charge": "−1", "unpaired_electrons": 1, "carriers": "on or beside the defect", "lowest_of_the_charges_tried_at_fermi_levels": "above 2.60 eV", "formation_energy_in_hse06_ev": 7.25, "formation_energy_in_r2scan_ev": 6.63, "correction_included_in_hse06_ev": 0.03, "bonds_of_the_added_Cl": "Si at 2.06, Si at 2.48 Å", "shortest_new_or_shortened_unbridged_contacts_between_the_films_cations": ["Si67–Si92 at 2.22 Å"], "atoms_with_most_spin": [{"atom": "Si88", "spin": 0.6, "from_the_added_atom_angstrom": 2.6, "bonds": "N at 1.71, N at 1.78, N at 1.81 Å"}], "unpaired_electrons_tried_in_either_method": [1], "starts": {"HSE06": 1, "r²SCAN": 27}, "largest_force_ev_per_angstrom": 0.024, "relaxed_positions_of_atoms_that_moved_over_0.15_angstrom": {"N4": [0.23, 11.58, 4.67], "N9": [4.43, 0.5, 6.93], "N10": [2.93, 3.82, 4.29], "N11": [4.72, 1.46, 4.37], "N14": [2.45, 1.94, 5.79], "N19": [0.51, 0.75, 7.49], "N26": [1.93, 4.61, 6.85], "N34": [4.65, 5.94, 5.52], "N49": [0.88, 0.43, 2.19], "N53": [5.75, 10.17, 2.68], "N60": [8.38, 10.44, 5.84], "Si67": [3.09, 2.06, 4.16], "Si71": [1.32, 0.73, 6.02], "Si76": [5.45, 0.96, 2.93], "Si80": [8.95, 0.3, 4.36], "Si82": [1.9, 3.68, 8.43], "Si88": [1.5, 0.7, 0.62], "Si92": [1.05, 1.6, 3.39], "Si97": [3.7, 7.0, 6.71], "Si99": [5.72, 4.59, 5.95], "Si100": [2.99, 3.56, 6.02], "Cl112": [3.73, 1.33, 1.88]}}], "notes_on_the_results": {"warnings": ["In Si₃N₄, in both HSE06 and r²SCAN, a longer search lowered a few sites of defects in place of N by 2 eV or more, as the network rebonded about them, so these formation energies are the least settled."]}}